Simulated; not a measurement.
{"formula": "Ba2Au3Zn2", "space_group": "Cmcm", "property": "orbital make-up of the electronic states", "method": {"name": "r²SCAN, with Löwdin's projections of the states", "program": "our DFT code", "known_error": "In our tests on 61 crystals, our DFT code and VASP agreed within 0.05 eV on a centre and 1 point on a share nine times in ten, but another choice of orbitals often changes a share by 10 to 60% of itself, and typically moves a centre by 0.1 eV, or by 0.3 for an early metal's d and 0.7 for a metal's p."}, "notes": ["Our DFT code projects the states on free atoms' orbitals, made orthogonal by Löwdin's method, and our own script averages over energy, so counts and shares are approximate.", "A shell's centre is the mean energy of the middle 80% of its filled states, over all its element's atoms, and its marks are the means around their 10% and 90% points. Its count includes its share of the bonds, so a formally empty shell has one too.", "In our tests against measurement (in arXiv:1505.05245 and arXiv:2007.11150), r²SCAN put the d states of Zn and Cd 1.6 to 3.2 eV too high.", "Energies are from the Fermi level, and states are counted down to −12 eV, or −17 for Ba 5p and Zn 3d. A shell may have gaps between its marks, so its centre is a mean and needn't be a level. Weight in a distant band can pull a mark far out, and the centre too.", "Densities of states are of both spins, and are converged to about 5%, except beside narrow peaks and in dips. Those at the Fermi level are averaged over about 0.1 eV, so beside a steep edge they take in its tail.", "The empty d shell of Ba is projected on for the shares, and not for the counts.", "The d shell of Ba is wide enough to take in part of the neighbours' states, so its weight at the Fermi level can be too high.", "These states are calculated without spin–orbit coupling, which would split Au 5d and Ba 5p."], "caution": "Some of these results are doubtful; see the notes after them.", "structure": {"cell": {"a": 4.484, "b": 20.432, "c": 7.831}, "sites": [["Ba", "4c", 0, 0.054, 0.25], ["Ba", "4c", 0, 0.836, 0.25], ["Au", "4c", 0, 0.2164, 0.25], ["Au", "8f", 0, 0.4345, 0.0618], ["Zn", "8f", 0, 0.3149, 0.5761]], "relaxed_in": "r²SCAN", "starting_structure": "a calculated one from the Alexandria database"}, "values": {"filled_shells": {"Ba 5p": {"electrons_per_atom": 6.0, "centre_eV": -13.97, "lower_mark_eV": -14.2, "upper_mark_eV": -13.5}, "Au 5d": {"electrons_per_atom": 9.8, "centre_eV": -4.7, "lower_mark_eV": -5.6, "upper_mark_eV": -3.8}, "Zn 3d": {"electrons_per_atom": 10.0, "centre_eV": -7.48, "lower_mark_eV": -7.7, "upper_mark_eV": -7.1}}, "states_at_the_fermi_level_per_eV_per_atom": 0.51, "mean_states_per_eV_per_atom_in_ranges_from_the_fermi_level": {"−1.5 to 0 eV": 0.29, "−0.3 to 0 eV": 0.42, "0 to 0.3 eV": 0.49, "0 to 1.5 eV": 0.64}, "shares_at_the_fermi_level_percent": {"Ba 5d": 42, "Au 5d": 4, "the rest": 54}, "states_at_the_fermi_level_per_eV_per_atom_of_its_element": {"Ba 5d": 0.75, "Au 5d": 0.045, "Zn 3d": 0.005}}, "ground_state": {"method": "r²SCAN", "program": "our DFT code", "energy_above_hull_meV_per_atom": 25, "magnetic_order": "none"}, "notes_on_the_results": {"notes": ["Within 1.5 eV of the Fermi level the density of states, per eV and atom and averaged over about 0.1 eV, is highest (0.84) at +1.10 eV. Within 1.5 eV of the Fermi level it is lowest (0.18) at −1.10 eV.", "The rest of the states lies in shells that aren't named, such as most elements' outer s, or in no orbital, as between the atoms. At the Fermi level it is so large that the named shells are a poor description. Most metals' empty p shells aren't projected on, so their neighbours' counts and shares take in part of that weight."]}, "run_times": {"this_property": ["Our DFT code, r²SCAN single point with density of states, 2 runs (14 atoms, 320 k-points, 2,025-point k-mesh for the density of states): 1.8 to 1.9 min each on 16 vCPUs (Intel Xeon).", "Of these, the runs added for the analysis of the shells (methods run: r²SCAN) used 29 vCPU-minutes.", "Of these, the runs added for the analysis of the Fermi level (methods run: r²SCAN) used 30 vCPU-minutes.", "A calculation may also rest on runs that weren't added for it."]}}